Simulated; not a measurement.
{"formula": "Ba2RhIn", "space_group": "Cm", "property": "electric field gradients and quadrupole couplings", "method": {"name": "r²SCAN+rVV10", "program": "dft", "known_error": "In our tests on 74 crystals, none a known magnet or with a U, 83 quadrupole couplings lay typically 10% from the measured ones, but small ones can be far off, and in four salts with nearly degenerate d orbitals Fe's Mössbauer splittings were mostly 1.6 to 3 times too large."}, "notes": ["The gradients are for atoms at rest. Vzz is the tensor's principal value of largest size. A coupling is the size of eQVzz/h, for the isotope's tabulated quadrupole moment Q (Stone, IAEA, INDC(NDS)-0833, 2021). A site's number counts its element's sites in the structure's order.", "Spin–orbit coupling is left out, which can move the gradients at and beside In. In our tests it moved some heavy elements' by next to nothing, and Bi's in Bi₂Se₃ by over half.", "The gradients are those of the magnetic state, whose order, uneven filling of the orbitals or slight distortion can give a site a gradient or an asymmetry that the structure's symmetry forbids. Where it makes a site's atoms differ, the largest is given. An NQR line leaves out the hyperfine field of that order, which would split it."], "caution": "Some of these results are doubtful; see the notes after them.", "values": {"sites": {"Ba1": {"Vzz_1e21_V_per_m2": null}, "Ba2": {"Vzz_1e21_V_per_m2": null}, "Rh": {"Vzz_1e21_V_per_m2": -8.41, "asymmetry": 1.0}, "In": {"Vzz_1e21_V_per_m2": 17.6, "asymmetry": 0.82, "Vzz_axis": "at 90° to its shortest bond (to Rh)", "isotope": "115In", "quadrupole_coupling_size_MHz": 329, "highest_NQR_line_MHz": 51.7}}}, "structure": {"cell": {"a": 8.81, "b": 4.237, "c": 8.788, "beta": 107.06}, "sites": [["Ba", "2a", 0, 0, 0], ["Ba", "2a", 0.1517, 0, 0.518], ["Rh", "2a", 0.4677, 0, 0.2589], ["In", "2a", 0.7741, 0, 0.2589]], "relaxed_in": "r²SCAN+rVV10", "starting_structure": "a calculated one from the Alexandria database"}, "ground_state": {"method": "r²SCAN+rVV10", "program": "dft", "energy_above_hull_meV_per_atom": 47, "magnetic_order": "ferromagnetic", "kind_of_order_is_decided_in_this_method": false}, "notes_on_the_results": {"notes": ["In 10²¹ V/m², Vzz comes out as +2.47 (asymmetry 0.87) at Ba1 and +2.05 (asymmetry 0.72) at Ba2. That isn't given as a value, since it changes much with the k-points.", "By Löwdin's projections, In's p orbital along the axis of Vzz holds 0.67 electrons, and the two across it 0.70 each on average. These counts move charge from anions to cations, so they compare only between sites with like neighbours, and to about 0.03 electron. In our tests an imbalance of under 0.2 electron followed the gradient poorly.", "At Rh, a coarser mesh of k-points may change the gradient by up to a quarter, or by 0.04 × 10²¹ V/m² where it is small.", "Where the asymmetry is near 1, Vzz's sign and axis say little.", "The remaining notes are on the crystal's structure and ground state.", "The magnetic order is undecided, since no order with opposed spins was tried. DFT often gives a metal weak moments that the real one lacks, so this one's may not be real."]}, "run_times": {"this_property": ["r²SCAN+rVV10 single point with electric field gradients, 2 runs (4 atoms, spin-polarised): 15 min (2,560 k-points) and 28 min (7,056 k-points) on 16 vCPUs (AMD EPYC).", "r²SCAN+rVV10 single point (4 atoms, 1,512 k-points, spin-polarised): 8.1 min on 16 vCPUs (AMD EPYC).", "Together these used 14 vCPU-hours."]}}